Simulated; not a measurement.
{"formula": "PdPtCu14", "space_group": "Amm2", "property": "Bader charges", "method": {"name": "r²SCAN, with Bader's analysis of the density", "program": "our DFT code", "known_error": "In our tests on over 100 crystals, our DFT code's and VASP's mean charges of an element differed by 0.01 e in the median, and by about 0.3 e at most, in perchlorates, where our DFT code's match a calculation with all the electrons."}, "notes": ["Sites are numbered by element in the order of the structure's list, and are given only where an element's atoms differ by 0.05 e or more.", "A Bader charge is not an oxidation state: in a salt it's usually smaller, and in an alloy it also counts how the atoms share the space.", "Our own script averages the atoms' charges, and gives any maximum of the density on a bond between two like atoms of a non-metal or metalloid to those atoms.", "Electrons between the atoms, as in an electride, count as an atom's unless the density has a maximum there.", "The values leave out spin–orbit coupling."], "structure": {"cell": {"a": 8.331, "b": 5.285, "c": 8.737}, "sites": [["Pd", "2a", 0, 0, 0], ["Pt", "2a", 0, 0, 0.4995], ["Cu", "2b", 0.5, 0, 0.1509], ["Cu", "2b", 0.5, 0, 0.6509], ["Cu", "4c", 0.2534, 0, 0.322], ["Cu", "4c", 0.2546, 0, 0.8223], ["Cu", "4d", 0, 0.2493, 0.7489], ["Cu", "4e", 0.5, 0.2497, 0.3989], ["Cu", "8f", 0.2587, 0.2499, 0.5747]], "relaxed_in": "r²SCAN", "starting_structure": "a calculated one from the Alexandria database"}, "values": {"mean_charges_e": {"Pd": -0.31, "Pt": -0.66, "Cu": 0.07}, "charges_of_unlike_sites_e": {"Cu1": 0.0, "Cu2": 0.0, "Cu3": 0.07, "Cu4": 0.06, "Cu5": 0.17, "Cu6": 0.01, "Cu7": 0.09}, "mean_basin_volumes_Å3": {"Pd": 14.8, "Pt": 17.1, "Cu": 11.5}}, "ground_state": {"method": "r²SCAN", "program": "our DFT code", "energy_above_hull_meV_per_atom": 33, "magnetic_order": "none"}, "run_times": {"this_property": ["Our DFT code, r²SCAN single point with Bader charges (16 atoms, 1,080 k-points): 2.4 min on 16 vCPUs (Intel Xeon)."]}}